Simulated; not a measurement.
{"material": "amorphous Ga₅₃Sn₃₄Si₁₃ oxide", "family": "amorphous oxide semiconductors", "design": {"base": "Ga", "second": "Si", "second_percent": 13, "third": "Sn", "third_percent": 34, "fourth": null, "fourth_percent": 0}, "nominal_atomic_percent": {"Ga": 19.38, "O": 63.44, "Si": 4.75, "Sn": 12.43}, "method": "One cell of this glass, which learned potentials quenched from the melt and DFT then relaxed. One cell's values scatter about the glass's. Springs kept the hot anions from pairing. So fast a quench leaves more disorder than a real glass has, and the composition may really crystallise or unmix. VASP then calculated the cells in r²SCAN+rVV10 at one k-point, without spin. A cell counts as relaxed if no force is over 0.15 eV/Å. A learned potential proposes how the ions follow a strain or a field, and directions in which it slides are pinned. That can leave one cell's modulus a fifth too high. The moduli are Voigt's averages, an upper bound. Neighbours are counted within 1.32 times the cation's usual distance to its three nearest anions, and their means are over the cations. The mean bond length averages each kind of bond's median. The formation energy is from the elements' crystals and molecules, whose runs had their own cutoff and k-meshes, with no correction. The electrons' responses are plain r²SCAN's. The spectrum is of independent electrons on a finer mesh, with the empty bands raised by HSE06's shift. Tauc's line is fitted where α is 30,000 to 200,000 per cm, and no gap is given where it ends well below the cells' lowest transitions. The index is at 633 nm, from ε∞ in a finite field, with that spectrum's dispersion.", "check_against_measurements": {"summary": "Against measurements on dense films and bulk glasses of oxides and oxynitrides, this method's mean error, and its root-mean-square error in a change, were: density 1% low and 5% (45 cases); Young's modulus 18% low and 21% (29 cases); index 1% high and 3% (34 cases); dielectric constant κ 3% low and 37% (76 cases); Tauc gap 13% low and 23% (31 cases, and 1 with no value). Over amorphous materials of all sorts, they were 1% high and 2% for 50 bond lengths, and 1% high and 13% for 53 coordination numbers. No formation energy or thermal conductivity was compared.", "properties": {"density": {"bar": "met", "least_change_taken_as_resolved": "12%"}, "Young's modulus": {"bar": "missed, with an error in a change of 21% (23% among films), against a bar of 11% and 64% for predicting no change", "least_change_taken_as_resolved": "26%"}, "refractive index": {"bar": "missed, with an error in a change of 4.1% among films, against a bar of 3.5% and 19% for predicting no change", "least_change_taken_as_resolved": "7%"}, "dielectric constant κ": {"bar": "missed, with an error in a change of 37% (45% among films), against a bar of 15% and 90% for predicting no change", "least_change_taken_as_resolved": "57%"}, "mean bond length": {"bar": "missed, with an error in a change of 2.7% among films, against a bar of 2% and 22% for predicting no change", "least_change_taken_as_resolved": "4%"}, "mean coordination number": {"bar": "missed, with an error in a change of 13% (15% among films), against a bar of 10% and 69% for predicting no change", "least_change_taken_as_resolved": "17%"}}}, "atoms_in_the_cell": {"Ga": 20, "O": 66, "Si": 5, "Sn": 13}, "density_g_per_cm3": 5.628, "youngs_modulus_gpa": 126.615, "mean_coordination": 5.132, "mean_bond_length_angstrom": 1.947, "formation_energy_ev_per_atom": -2.02, "static_dielectric_constant": 12.655, "refractive_index": 1.951, "bulk_modulus_gpa": 111.123, "shear_modulus_gpa": 48.323, "electronic_dielectric_constant": 3.674, "hse06_gap_between_levels_at_gamma_ev": 2.837, "failures": [], "structure_from_the_learned_potential": {"cubic_cell_side_angstrom": 10.736, "positions_angstrom": {"Ga": [[8.593, 9.56, 3.622], [0.038, 10.163, 6.258], [7.005, 6.665, 4.326], [3.245, 8.19, 2.218], [9.227, 7.107, 6.181], [4.485, 1.623, 7.099], [9.97, 6.935, 0.791], [5.164, 4.629, 2.29], [7.871, 4.593, 0.89], [6.236, 9.16, 9.711], [1.607, 5.879, 1.915], [10.197, 1.353, 2.553], [0.458, 8.855, 8.831], [2.438, 0.476, 3.152], [8.601, 9.853, 8.142], [1.472, 6.231, 6.948], [6.494, 2.27, 2.913], [5.785, 10.43, 4.929], [0.926, 5.738, 9.574], [10.352, 3.451, 0.316]], "O": [[9.067, 2.196, 3.761], [0.514, 1.021, 5.458], [9.054, 0.295, 6.815], [3.067, 1.109, 4.759], [5.713, 6.377, 2.921], [9.263, 3.488, 5.925], [4.03, 3.745, 10.18], [9.459, 4.103, 1.865], [0.226, 7.367, 2.25], [7.033, 4.009, 2.502], [4.717, 8.982, 5.161], [2.748, 9.117, 9.913], [5.405, 0.717, 3.421], [0.233, 6.734, 5.597], [2.637, 5.677, 9.037], [0.719, 4.958, 3.466], [1.64, 3.39, 5.31], [8.422, 5.938, 7.511], [7.54, 0.62, 9.384], [2.036, 9.418, 2.892], [0.441, 5.334, 0.545], [0.297, 5.167, 7.945], [7.169, 8.658, 8.289], [2.505, 1.829, 7.167], [5.238, 1.775, 8.732], [5.788, 5.254, 8.689], [4.642, 7.61, 7.83], [4.892, 2.799, 1.846], [1.709, 9.19, 5.586], [2.863, 7.004, 0.853], [4.912, 8.905, 2.037], [1.216, 1.738, 2.604], [8.708, 5.909, 4.412], [6.009, 0.817, 6.35], [1.907, 7.855, 7.857], [0.875, 10.512, 8.069], [7.035, 1.093, 1.442], [3.857, 10.322, 7.793], [4.973, 10.406, 10.226], [4.522, 4.288, 4.119], [8.19, 6.536, 0.881], [7.422, 7.705, 5.869], [10.237, 2.458, 8.546], [9.471, 10.367, 2.203], [2.923, 6.028, 5.915], [7.6, 2.717, 7.711], [6.722, 3.186, 10.143], [3.377, 0.729, 1.539], [2.936, 4.488, 2.118], [7.618, 0.033, 4.558], [7.177, 9.338, 0.585], [9.593, 9.792, 9.758], [6.643, 2.936, 4.8], [6.143, 5.472, 5.737], [9.065, 4.373, 10.013], [4.62, 3.373, 6.545], [9.904, 8.619, 7.34], [1.346, 2.961, 10.499], [2.792, 1.051, 9.81], [5.433, 7.626, 10.398], [10.016, 9.112, 4.682], [0.115, 7.415, 9.946], [9.798, 1.695, 0.72], [5.906, 5.23, 0.574], [7.492, 8.188, 3.157], [2.52, 6.878, 3.428]], "Si": [[3.538, 10.432, 9.395], [1.885, 1.839, 5.612], [5.506, 3.993, 5.409], [5.498, 4.331, 9.976], [6.78, 2.024, 8.965]], "Sn": [[8.05, 1.723, 5.792], [5.285, 0.088, 1.52], [2.569, 4.824, 4.352], [6.491, 7.565, 1.477], [9.231, 4.086, 7.918], [8.581, 0.14, 0.396], [9.608, 4.201, 3.932], [3.387, 8.703, 6.589], [6.474, 6.677, 7.441], [0.892, 8.046, 4.085], [3.072, 2.723, 0.881], [1.231, 1.673, 8.759], [3.568, 7.268, 9.645]]}}, "structure_relaxed_by_dft": {"cubic_cell_side_angstrom": 10.685, "positions_angstrom": {"Ga": [[8.553, 9.489, 3.633], [0.052, 10.078, 6.235], [6.935, 6.624, 4.293], [3.298, 8.237, 2.226], [9.218, 7.086, 6.107], [4.44, 1.604, 7.078], [9.881, 6.857, 0.819], [5.082, 4.437, 2.217], [7.754, 4.553, 0.878], [6.208, 9.181, 9.709], [1.678, 5.877, 1.884], [10.108, 1.328, 2.55], [0.502, 8.807, 8.83], [2.297, 0.492, 3.161], [8.583, 9.728, 8.121], [1.556, 6.155, 6.981], [6.99, 2.112, 3.08], [5.738, 10.437, 4.871], [0.886, 5.658, 9.546], [10.259, 3.449, 0.378]], "O": [[8.897, 2.188, 3.69], [0.462, 1.023, 5.42], [9.003, 0.227, 6.789], [3.023, 1.095, 4.754], [5.662, 6.303, 2.882], [9.288, 3.43, 5.897], [3.935, 3.794, 9.953], [9.363, 4.102, 1.916], [0.221, 7.311, 2.256], [6.89, 3.845, 2.425], [4.675, 8.979, 5.081], [2.703, 9.128, 9.861], [5.424, 0.964, 3.483], [0.299, 6.631, 5.585], [2.585, 5.696, 8.924], [0.788, 4.925, 3.414], [1.612, 3.412, 5.292], [8.397, 5.916, 7.455], [7.491, 0.581, 9.366], [1.973, 9.361, 2.902], [0.456, 5.274, 0.588], [0.312, 5.066, 7.905], [7.111, 8.605, 8.269], [2.453, 1.862, 7.134], [5.197, 1.767, 8.717], [5.816, 5.259, 8.62], [4.619, 7.602, 7.778], [4.829, 2.571, 1.46], [1.698, 9.151, 5.549], [2.875, 7.03, 0.85], [4.93, 9.061, 2.036], [1.12, 1.845, 2.716], [8.672, 5.884, 4.41], [6.006, 0.795, 6.363], [1.921, 7.849, 7.819], [0.906, 10.455, 8.002], [7.095, 0.973, 1.498], [3.85, 10.318, 7.761], [4.937, 10.42, 10.251], [4.515, 4.134, 4.06], [8.098, 6.46, 0.93], [7.389, 7.699, 5.828], [10.088, 2.38, 8.441], [9.492, 10.262, 2.224], [2.992, 6.013, 5.892], [7.549, 2.71, 7.705], [6.685, 3.189, 10.099], [3.139, 0.694, 1.52], [3.005, 4.426, 2.024], [7.591, 0.106, 4.488], [7.332, 9.142, 0.498], [9.648, 9.786, 9.696], [6.732, 2.985, 4.885], [6.055, 5.483, 5.69], [9.019, 4.369, 9.975], [4.596, 3.348, 6.517], [9.89, 8.53, 7.33], [1.258, 2.985, 10.358], [2.757, 1.112, 9.74], [5.374, 7.629, 10.362], [9.932, 8.962, 4.719], [0.09, 7.343, 9.915], [9.737, 1.674, 0.719], [5.794, 5.177, 0.558], [7.432, 8.149, 3.161], [2.578, 6.845, 3.408]], "Si": [[3.534, 10.434, 9.373], [1.838, 1.852, 5.581], [5.501, 3.962, 5.386], [5.434, 4.325, 9.871], [6.742, 1.996, 8.96]], "Sn": [[7.997, 1.698, 5.9], [5.128, 0.455, 1.572], [2.614, 4.814, 4.341], [6.416, 7.575, 1.49], [9.179, 4.083, 7.887], [8.58, 0.063, 0.41], [9.642, 4.207, 3.965], [3.383, 8.691, 6.544], [6.461, 6.695, 7.393], [0.902, 7.958, 4.073], [3.0, 2.703, 0.682], [1.153, 1.658, 8.673], [3.533, 7.272, 9.588]]}}, "run_times": ["melt and quench on the learned potential PET-MAD-S 1.6 (with VASP's single points, to correct its pressure), 6 runs (101 to 104 atoms): 2,836 to 6,854 s each on 16 vCPUs (AMD EPYC, Intel Xeon).", "r²SCAN+rVV10 relaxation in VASP, 6 runs (101 to 104 atoms): 757 to 2,087 s each on 16 vCPUs (AMD EPYC, Intel Xeon).", "r²SCAN response to a field in VASP, 4 runs (101 to 104 atoms): 1,706 to 2,991 s each on 16 vCPUs (AMD EPYC).", "r²SCAN+rVV10 force constants in VASP, 4 runs (101 to 104 atoms): 1,046 to 2,015 s each on 16 vCPUs (AMD EPYC, Intel Xeon).", "r²SCAN+rVV10 elastic constants in VASP, 6 runs (101 to 104 atoms): 1,858 to 4,086 s each on 16 vCPUs (AMD EPYC, Intel Xeon).", "HSE06 levels in VASP, 4 runs (101 to 104 atoms): 159 to 361 s each on 16 vCPUs (AMD EPYC, Intel Xeon).", "r²SCAN optical spectrum in VASP, 4 runs (101 to 104 atoms): 1,200 to 2,372 s each on 16 vCPUs (AMD EPYC, Intel Xeon)."]}